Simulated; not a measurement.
{"material": "amorphous Sc₀.₈Si₀.₂O₁.₆ on monolayer WS₂", "family": "amorphous insulators on monolayer channels", "design": {"channel": "WS2", "host": "Sc", "guest": "Si", "share": 0.2, "nitrogen": 0}, "what": "one periodic stack of amorphous Sc₀.₈Si₀.₂O₁.₆ and monolayer WS₂, with two interfaces", "formula": "Sc36W12H8O76S24Si9", "method": "A stack is periodic, with one perfect trigonal prismatic sheet of 12 formula units between the two faces of a film of the insulator. The film was melted and quenched alone by the learned potential PET-MAD, with every mass set to 25 u, and four hydrogens on each face, which extra anions balance (two H₂O in an oxide). Restraints kept it within 21 Å, the anions apart, and each hydrogen on an anion near its face. That potential, with D3's dispersion, laid the sheet on the film and set the stack's height. Then r²SCAN+rVV10 relaxed its atoms for up to about eight steps at Γ, and r²SCAN at one other k-point lined up the sheet and the film's middle by the potentials at their atoms. The insulator's edges are medians over 6 cells of the glass alone, which PET-MAD quenched and r²SCAN relaxed. They are from PBE0 with 1/ε∞ of exact exchange, in one snapshot of PET-MAD's zero-point and 300 K vibrations. The sheet is cut from the 2H crystal, as r²SCAN+rVV10 relaxes that. Its edges are the free sheet's in HSE06, each moved as spin–orbit coupling moves r²SCAN's. The code is our DFT code, but for the crystal, the spin–orbit shifts and the glass's ε∞, which are VASP's.", "check_against_measurements": {"summary": "This method failed its check, against 20 barriers for holes by photoemission on MoS₂ and WS₂ of one or more layers. A change of insulator was 1.31 eV off (root mean square), where 0.5 was allowed and predicting no change gives 1.28. The values were 1.0 eV off, and the worst, one each of TiO₂ and ZnO, 2.5 eV. Three changes of channel on silica were 0.95 eV off, against 0.57. Six conduction edges by internal photoemission were from 0.4 eV too low to 1.4 eV too high. These figures are from before hydrogen was tethered to the anions in the melt. The channel's gap, which the barrier for electrons subtracts, is unchecked, as are the density, the permittivity and the bonds.", "properties": {}}, "caveats": ["The barriers rest on the dipoles of the film's faces, which the potential and the assumed amount of hydrogen set, and the standard errors leave that out. The potential feels no long-range field, and nothing keeps a film unpolarised. So a stack's barriers are for the film's middle, between faces whose own can differ by 2 eV. An insulator that is grown on a sheet may meet it quite differently, and its screening of the sheet's gap isn't included.", "A stack has a gap if r²SCAN gives it over 0.3 eV at its one k-point. The others are averaged in, and the mean is unsound if they are the majority.", "By our own rule, a cell is partly crystallised if its cations' strongest Bragg peak is over half a perfect crystal's. Glassy ones have 0.15 to 0.4 of it, and some lie between.", "The hybrid's gaps of these glasses can miss those of real films by about 2 eV either way. Silica's is 9.9 eV against a measured 8.9 (Afanas'ev and Stesmans, 2000).", "The quick quench leaves defects in some films, such as molecules of water, or silicon with under four anions."], "this_stack": {"electron_barrier_ev": 2.204, "hole_barrier_ev": 2.19, "r2scan_gap_at_one_k_point_ev": 2.448}, "mean_of_all_stacks": {"electron_barrier_ev": 2.26, "hole_barrier_ev": 2.135, "percent_with_a_gap": 100.0}, "partly_crystallised": false, "strongest_bragg_peak_of_the_cations": 0.204, "closest_pair_across_without_hydrogen": {"atoms": "S–O", "angstrom": 2.97}, "hydrogens_on_no_anion": 0, "oxygens_with_two_or_more_hydrogens": 0, "silicons_with_under_four_anions": 0, "quench_ps": 15.0, "structure_from_learned_potential": {"lattice_angstrom": [[10.97, 0.0, 0.0], [-5.485, 9.5, 0.0], [0.0, 0.0, 24.807]], "sites_fractional": [["W", 0.1763, 0.6861, 0.0623], ["S", 0.8433, 0.3531, 0.9984], ["S", 0.8441, 0.3534, 0.1234], ["W", 0.3421, 0.0186, 0.0623], ["S", 0.0098, 0.6863, 0.9992], ["S", 0.0089, 0.6856, 0.1252], ["W", 0.1755, 0.1854, 0.0624], ["S", 0.8428, 0.852, 0.9988], ["S", 0.8425, 0.8529, 0.125], ["W", 0.3427, 0.519, 0.0623], ["S", 0.0094, 0.1851, 0.9992], ["S", 0.0077, 0.185, 0.1246], ["W", 0.5082, 0.8521, 0.0617], ["S", 0.1769, 0.5195, 0.9991], ["S", 0.1752, 0.5182, 0.1251], ["W", 0.5093, 0.3524, 0.0622], ["S", 0.1758, 0.019, 0.9995], ["S", 0.1757, 0.0197, 0.1253], ["W", 0.6768, 0.6859, 0.062], ["S", 0.3422, 0.3521, 0.9995], ["S", 0.3425, 0.3524, 0.1253], ["W", 0.8419, 0.018, 0.0614], ["S", 0.5092, 0.6851, 0.9992], ["S", 0.5106, 0.6873, 0.1248], ["W", 0.6759, 0.1869, 0.0612], ["S", 0.3418, 0.8525, 0.9991], ["S", 0.3428, 0.8529, 0.1251], ["W", 0.8431, 0.5197, 0.0616], ["S", 0.5082, 0.1857, 0.999], ["S", 0.5094, 0.1856, 0.1246], ["W", 0.0089, 0.8524, 0.0622], ["S", 0.6757, 0.5188, 0.9991], ["S", 0.6767, 0.5186, 0.125], ["W", 0.0098, 0.3525, 0.0615], ["S", 0.6752, 0.0189, 0.9987], ["S", 0.6749, 0.0209, 0.1233], ["O", 0.0821, 0.7053, 0.6154], ["O", 0.3242, 0.3339, 0.7374], ["O", 0.8335, 0.6819, 0.5744], ["O", 0.879, 0.4857, 0.2725], ["O", 0.4731, 0.9183, 0.26], ["O", 0.6345, 0.6637, 0.3074], ["O", 0.8696, 0.557, 0.6852], ["Sc", 0.1957, 0.0628, 0.6333], ["Sc", 0.7414, 0.4547, 0.7473], ["O", 0.9387, 0.0626, 0.789], ["Si", 0.6562, 0.3241, 0.4907], ["O", 0.9543, 0.6981, 0.3454], ["O", 0.5861, 0.5035, 0.7011], ["O", 0.9958, 0.2887, 0.5128], ["Sc", 0.7963, 0.1273, 0.5164], ["O", 0.424, 0.8584, 0.6643], ["Sc", 0.937, 0.2489, 0.7686], ["Sc", 0.0443, 0.7621, 0.6954], ["O", 0.9433, 0.9257, 0.4073], ["O", 0.4195, 0.6502, 0.7599], ["O", 0.6966, 0.2516, 0.2209], ["Sc", 0.2468, 0.4627, 0.7387], ["O", 0.2255, 0.9205, 0.2462], ["O", 0.1585, 0.2288, 0.2856], ["Sc", 0.2242, 0.1132, 0.512], ["O", 0.4695, 0.8565, 0.4594], ["O", 0.4489, 0.7419, 0.3502], ["O", 0.5308, 0.5843, 0.5145], ["O", 0.3424, 0.5523, 0.4418], ["Sc", 0.5271, 0.1981, 0.5995], ["Sc", 0.7329, 0.6534, 0.5032], ["Sc", 0.6217, 0.1353, 0.7314], ["O", 0.9787, 0.9558, 0.2919], ["Sc", 0.0929, 0.8548, 0.4108], ["Sc", 0.9164, 0.1028, 0.2893], ["Sc", 0.8157, 0.2286, 0.3871], ["O", 0.4051, 0.2693, 0.647], ["O", 0.7306, 0.9379, 0.3337], ["O", 0.2089, 0.2257, 0.4517], ["Sc", 0.9332, 0.5465, 0.4486], ["O", 0.8138, 0.0493, 0.8814], ["Sc", 0.6159, 0.9544, 0.6193], ["Sc", 0.5711, 0.7996, 0.276], ["O", 0.4902, 0.7729, 0.5804], ["O", 0.6807, 0.7507, 0.4172], ["O", 0.132, 0.2177, 0.6266], ["Sc", 0.0947, 0.785, 0.5378], ["Si", 0.8085, 0.901, 0.4425], ["O", 0.8169, 0.1007, 0.7059], ["Si", 0.4563, 0.34, 0.7079], ["O", 0.9507, 0.7292, 0.4714], ["O", 0.5742, 0.0977, 0.374], ["Si", 0.3335, 0.8804, 0.7131], ["O", 0.2748, 0.4578, 0.3463], ["O", 0.7123, 0.4786, 0.4628], ["O", 0.1324, 0.6852, 0.4178], ["Sc", 0.1752, 0.2485, 0.3745], ["Si", 0.9199, 0.0066, 0.8505], ["O", 0.8544, 0.8363, 0.8521], ["O", 0.808, 0.8753, 0.5071], ["O", 0.7721, 0.0317, 0.4396], ["O", 0.2504, 0.9603, 0.688], ["O", 0.3533, 0.5518, 0.6608], ["O", 0.9812, 0.3161, 0.2417], ["Sc", 0.8295, 0.8061, 0.3359], ["O", 0.1242, 0.5768, 0.3153], ["Sc", 0.8593, 0.9347, 0.7186], ["O", 0.5438, 0.2731, 0.7362], ["Sc", 0.3939, 0.4066, 0.4712], ["O", 0.4534, 0.3805, 0.3931], ["Sc", 0.4972, 0.5758, 0.367], ["O", 0.1974, 0.7246, 0.7231], ["Sc", 0.4107, 0.9695, 0.5076], ["O", 0.3465, 0.3078, 0.5434], ["O", 0.0729, 0.0969, 0.8795], ["Si", 0.8145, 0.7385, 0.7975], ["O", 0.7049, 0.7707, 0.7622], ["Sc", 0.3052, 0.3892, 0.6064], ["O", 0.9814, 0.2129, 0.3648], ["O", 0.748, 0.9601, 0.2351], ["Si", 0.8405, 0.3263, 0.2546], ["O", 0.2207, 0.5067, 0.5608], ["O", 0.2258, 0.9483, 0.4737], ["Si", 0.9696, 0.5616, 0.3271], ["Sc", 0.1853, 0.4341, 0.2744], ["O", 0.0736, 0.9665, 0.5614], ["Sc", 0.8816, 0.5345, 0.607], ["O", 0.3388, 0.0573, 0.5722], ["Si", 0.05, 0.4294, 0.5472], ["O", 0.1254, 0.3784, 0.8091], ["O", 0.9913, 0.9284, 0.6611], ["O", 0.6793, 0.3602, 0.556], ["O", 0.4312, 0.1783, 0.3013], ["Sc", 0.2011, 0.0623, 0.2869], ["Sc", 0.4354, 0.1853, 0.3819], ["Sc", 0.4137, 0.687, 0.5081], ["O", 0.2223, 0.0589, 0.3689], ["O", 0.8273, 0.0582, 0.5894], ["Sc", 0.2552, 0.6224, 0.3831], ["O", 0.9495, 0.8095, 0.7567], ["O", 0.9579, 0.3872, 0.6039], ["O", 0.0537, 0.3556, 0.707], ["O", 0.7851, 0.2991, 0.7695], ["Sc", 0.9552, 0.2243, 0.6452], ["O", 0.7065, 0.8341, 0.6555], ["O", 0.5994, 0.0691, 0.5488], ["O", 0.7804, 0.2158, 0.3069], ["O", 0.372, 0.5984, 0.2436], ["Sc", 0.2946, 0.6961, 0.6158], ["Sc", 0.5562, 0.6703, 0.6989], ["Sc", 0.569, 0.1235, 0.2803], ["O", 0.2789, 0.778, 0.5399], ["O", 0.7595, 0.5761, 0.8078], ["O", 0.4948, 0.2083, 0.4727], ["Sc", 0.8705, 0.8855, 0.5922], ["O", 0.6183, 0.1393, 0.6524], ["O", 0.7689, 0.2793, 0.4672], ["O", 0.0051, 0.5425, 0.5235], ["Sc", 0.5797, 0.9191, 0.3912], ["O", 0.4495, 0.969, 0.7582], ["O", 0.8973, 0.4424, 0.3763], ["H", 0.7491, 0.9756, 0.1969], ["H", 0.3723, 0.8868, 0.2551], ["H", 0.3847, 0.5975, 0.205], ["H", 0.1516, 0.8429, 0.2268], ["H", 0.4538, 0.701, 0.793], ["H", 0.7169, 0.9775, 0.8851], ["H", 0.156, 0.3367, 0.8363], ["H", 0.0711, 0.108, 0.918]]}, "structure_after_r2scan": {"lattice_angstrom": [[10.97, 0.0, 0.0], [-5.485, 9.5, 0.0], [0.0, 0.0, 24.807]], "sites_fractional": [["W", 0.1863, 0.7192, 0.0595], ["S", 0.8532, 0.3864, 0.9956], ["S", 0.8537, 0.3865, 0.1219], ["W", 0.3535, 0.0527, 0.0594], ["S", 0.02, 0.7194, 0.9961], ["S", 0.0194, 0.7189, 0.1228], ["W", 0.1859, 0.2193, 0.0594], ["S", 0.8533, 0.8852, 0.9959], ["S", 0.8533, 0.8859, 0.1225], ["W", 0.3528, 0.5525, 0.0596], ["S", 0.0196, 0.219, 0.9957], ["S", 0.0188, 0.2183, 0.1223], ["W", 0.5188, 0.8855, 0.0592], ["S", 0.1867, 0.5528, 0.9961], ["S", 0.1852, 0.5516, 0.1228], ["W", 0.5194, 0.3857, 0.0594], ["S", 0.1863, 0.0524, 0.9967], ["S", 0.1865, 0.0528, 0.1228], ["W", 0.6869, 0.719, 0.0593], ["S", 0.3527, 0.386, 0.9962], ["S", 0.3526, 0.3855, 0.1228], ["W", 0.853, 0.052, 0.0588], ["S", 0.5196, 0.7189, 0.9962], ["S", 0.5207, 0.72, 0.1226], ["W", 0.6861, 0.2205, 0.059], ["S", 0.3525, 0.8856, 0.996], ["S", 0.3531, 0.8859, 0.1228], ["W", 0.8532, 0.5528, 0.0591], ["S", 0.5192, 0.2195, 0.9958], ["S", 0.5196, 0.2193, 0.1225], ["W", 0.0194, 0.8854, 0.0595], ["S", 0.6861, 0.5523, 0.9959], ["S", 0.6866, 0.5523, 0.1227], ["W", 0.0195, 0.3856, 0.059], ["S", 0.6853, 0.0525, 0.996], ["S", 0.686, 0.0538, 0.1212], ["O", 0.0805, 0.6948, 0.6165], ["O", 0.3186, 0.3216, 0.7371], ["O", 0.8353, 0.6739, 0.5738], ["O", 0.8739, 0.4751, 0.2735], ["O", 0.4681, 0.9099, 0.2621], ["O", 0.6321, 0.6561, 0.3072], ["O", 0.866, 0.548, 0.6857], ["Sc", 0.1931, 0.0536, 0.6341], ["Sc", 0.7378, 0.4468, 0.7483], ["O", 0.9355, 0.054, 0.7892], ["Si", 0.6542, 0.3151, 0.4913], ["O", 0.9516, 0.6885, 0.3457], ["O", 0.5819, 0.4953, 0.7025], ["O", 0.9923, 0.279, 0.5132], ["Sc", 0.7925, 0.1161, 0.5171], ["O", 0.4217, 0.8472, 0.6659], ["Sc", 0.9332, 0.2403, 0.7692], ["Sc", 0.0424, 0.7525, 0.6959], ["O", 0.9394, 0.9174, 0.4075], ["O", 0.4162, 0.6374, 0.7622], ["O", 0.6937, 0.2401, 0.2207], ["Sc", 0.243, 0.452, 0.7396], ["O", 0.219, 0.9047, 0.25], ["O", 0.1539, 0.2194, 0.2866], ["Sc", 0.2215, 0.1044, 0.5128], ["O", 0.4674, 0.8481, 0.46], ["O", 0.445, 0.7303, 0.3507], ["O", 0.529, 0.5761, 0.5147], ["O", 0.3364, 0.5428, 0.4434], ["Sc", 0.5247, 0.1886, 0.5998], ["Sc", 0.7309, 0.6441, 0.5033], ["Sc", 0.6183, 0.1272, 0.7323], ["O", 0.9727, 0.9472, 0.2917], ["Sc", 0.0897, 0.8459, 0.4112], ["Sc", 0.9088, 0.0925, 0.2892], ["Sc", 0.8105, 0.2186, 0.3876], ["O", 0.4043, 0.2619, 0.6472], ["O", 0.7255, 0.9276, 0.3338], ["O", 0.2083, 0.2154, 0.4516], ["Sc", 0.9312, 0.5384, 0.4491], ["O", 0.8259, 0.0477, 0.8845], ["Sc", 0.6127, 0.9449, 0.6203], ["Sc", 0.5669, 0.7912, 0.276], ["O", 0.4867, 0.7636, 0.5816], ["O", 0.6771, 0.7405, 0.4176], ["O", 0.1297, 0.2084, 0.6276], ["Sc", 0.0909, 0.7757, 0.5384], ["Si", 0.8041, 0.8912, 0.4427], ["O", 0.814, 0.0919, 0.7065], ["Si", 0.4532, 0.331, 0.7084], ["O", 0.9483, 0.721, 0.4716], ["O", 0.5684, 0.0886, 0.3735], ["Si", 0.3314, 0.8711, 0.7144], ["O", 0.2685, 0.4451, 0.3484], ["O", 0.7109, 0.4695, 0.4634], ["O", 0.1299, 0.6769, 0.4183], ["Sc", 0.1667, 0.2341, 0.3749], ["Si", 0.9252, 0.001, 0.8507], ["O", 0.8564, 0.8303, 0.8528], ["O", 0.8051, 0.8666, 0.5074], ["O", 0.7664, 0.0207, 0.4396], ["O", 0.249, 0.9506, 0.6884], ["O", 0.3501, 0.5435, 0.6621], ["O", 0.9777, 0.307, 0.2422], ["Sc", 0.8265, 0.7966, 0.3362], ["O", 0.1207, 0.566, 0.3156], ["Sc", 0.8567, 0.925, 0.7192], ["O", 0.5405, 0.2644, 0.7369], ["Sc", 0.3899, 0.3987, 0.4717], ["O", 0.4536, 0.3736, 0.3943], ["Sc", 0.4941, 0.5657, 0.3665], ["O", 0.1947, 0.7159, 0.7246], ["Sc", 0.4074, 0.9601, 0.5082], ["O", 0.3421, 0.2991, 0.5439], ["O", 0.083, 0.0931, 0.8753], ["Si", 0.8122, 0.7303, 0.7986], ["O", 0.7021, 0.7628, 0.7636], ["Sc", 0.3032, 0.3804, 0.6076], ["O", 0.9742, 0.2013, 0.3649], ["O", 0.7394, 0.9559, 0.2341], ["Si", 0.8367, 0.3166, 0.2549], ["O", 0.2164, 0.4969, 0.5626], ["O", 0.223, 0.9395, 0.4743], ["Si", 0.9666, 0.5518, 0.3276], ["Sc", 0.1815, 0.4234, 0.276], ["O", 0.0707, 0.9565, 0.5622], ["Sc", 0.8789, 0.5247, 0.6076], ["O", 0.3355, 0.0485, 0.5728], ["Si", 0.0465, 0.4196, 0.5479], ["O", 0.1212, 0.3678, 0.8095], ["O", 0.9894, 0.9181, 0.6617], ["O", 0.678, 0.3515, 0.5565], ["O", 0.4254, 0.1703, 0.3021], ["Sc", 0.1966, 0.0533, 0.287], ["Sc", 0.4295, 0.1762, 0.383], ["Sc", 0.411, 0.6792, 0.5088], ["O", 0.2158, 0.0493, 0.3688], ["O", 0.8244, 0.0482, 0.5899], ["Sc", 0.2512, 0.6111, 0.3841], ["O", 0.9456, 0.7993, 0.7571], ["O", 0.9535, 0.3766, 0.6042], ["O", 0.0504, 0.347, 0.7076], ["O", 0.7827, 0.2921, 0.7697], ["Sc", 0.9522, 0.2147, 0.6459], ["O", 0.7047, 0.8251, 0.6567], ["O", 0.5962, 0.0596, 0.5498], ["O", 0.7761, 0.2068, 0.3074], ["O", 0.3714, 0.5863, 0.2453], ["Sc", 0.2907, 0.6864, 0.617], ["Sc", 0.5519, 0.6621, 0.7003], ["Sc", 0.5643, 0.1158, 0.2816], ["O", 0.2759, 0.7691, 0.5405], ["O", 0.7558, 0.5677, 0.8093], ["O", 0.4923, 0.1991, 0.474], ["Sc", 0.868, 0.8759, 0.5929], ["O", 0.6138, 0.1288, 0.6532], ["O", 0.7649, 0.2679, 0.4678], ["O", 0.0028, 0.5334, 0.524], ["Sc", 0.5747, 0.9095, 0.3911], ["O", 0.4469, 0.9604, 0.7594], ["O", 0.8966, 0.4336, 0.3772], ["H", 0.7229, 0.992, 0.2011], ["H", 0.3667, 0.8785, 0.2579], ["H", 0.3934, 0.57, 0.2092], ["H", 0.1436, 0.8243, 0.2322], ["H", 0.4533, 0.6871, 0.7954], ["H", 0.727, 0.9805, 0.8866], ["H", 0.151, 0.3272, 0.8375], ["H", 0.0995, 0.0861, 0.9129]]}, "definitions": "The barrier for holes is the channel's valence edge less the insulator's, and that for electrons is the insulator's conduction edge less the channel's. By our own rule, the glass's valence edge passes over one filled level for every 20 anions, which in oxides usually puts it 0.2 to 0.7 eV under the highest, and with nitrogen can put it further. Its conduction edge passes over up to as many empty levels that are spread over fewer than ten atoms.", "run_times": ["r²SCAN and HSE06 on the channel in our DFT code, 2 runs (3 to 12 atoms): 22 to 28 s each on 16 vCPUs (AMD EPYC, Intel Xeon).", "melt, quench and vibrations of the glass with PET-MAD, 6 runs (104 atoms): 2,207 to 3,698 s each on 4 vCPUs (AMD EPYC).", "r²SCAN relaxation of the glass in our DFT code, 6 runs (104 atoms): 106 to 353 s each on 16 vCPUs (AMD EPYC, Intel Xeon).", "levels of the glass in our DFT code, once with HSE06 and twice with dielectric-dependent PBE0, 6 runs (104 atoms): 241 to 476 s each on 16 vCPUs (AMD EPYC, Intel Xeon).", "melt and quench of the film with PET-MAD, 16 runs (129 atoms): 1,829 to 2,538 s each on 4 vCPUs (AMD EPYC).", "relaxation of the sheet on the film with PET-MAD and D3, 16 runs (165 atoms): 393 to 1,036 s each on 4 vCPUs (AMD EPYC).", "r²SCAN+rVV10 relaxation of the stack in our DFT code, 16 runs (165 atoms): 64 to 180 s each on 16 vCPUs (AMD EPYC, Intel Xeon)."]}